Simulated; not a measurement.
{"material": "amorphous SiO₂/largely crystalline HfO₂ with an oxide layer of 50% Dy and 50% Pa", "family": "dipole layers between amorphous silica and largely crystalline hafnia", "design": {"dopant": "Dy", "codopant": "Pa", "share": 50}, "added_cations_1e14_per_cm2": {"Dy": 3.63, "Pa": 3.63}, "method": "Learned potentials made this structure. NEP89 quenched the two films, and PET-MAD relaxed them, and then, with every mass set to 25 u, melted the middle of the stack at 5000 K, held it at 3200 K for 4.5 ps, cooled it to 1400 K in 9 ps and then to 100 K, and relaxed it. r²SCAN in our DFT code at 500 eV (PAW, Γ point, dipole correction) then relaxed it for up to 12 steps, towards 0.12 eV/Å. Atoms tagged 0 stayed where the potentials put them, and those tagged 2 moved as one body. The undoped stacks' and crystalline oxides' values were calculated beforehand in our DFT code, with the same PAW files. A threshold shift is the vacuum step of a blank, which is the same stack with a layer of HfO₂, less this stack's. The learned potential is poor for open 4f shells, so it melted Y in place of Dy, and only the DFT relaxation tells the two apart. There Dy is trivalent, with its 4f electrons held in the core, so their levels are left out of the gap.", "check_against_measurements": "This method missed its check: for six elements, differences between mean shifts were 0.32 V off, where 0.25 was allowed and predicting no change gives 0.44. That supports a large change's direction, and not its size. The other quantities are unchecked. Measured with Dy alone, in other stacks: about −0.25 V from a 1 nm cap, of which an unknown share reached the interface (Van Elshocht et al., Journal of Vacuum Science and Technology B 27, 209, 2009). No measured shift was compared for Pa.", "limits": "There is no silicon channel, gate metal or fixed charge, and the layer was put at the interface by hand. The potentials have no explicit long-range electrostatics. PET-MAD's energies favour large dipoles more than r²SCAN's do, so it probably exaggerates differences between layers. The slab's free faces can set its gap. The melt's height is fixed by an assumed volume for each oxide, which the added thickness mostly repeats.", "note": "This is one small glass. Its step scatters from glass to glass by 0.6 to 1.2 V, depending on the layer, so only the mean of many is a prediction. A state's shares are as our DFT code divides it among the atoms, and another division would give other shares.", "caution": "Some of these results are doubtful; see the notes after them.", "zero_of_the_shifts": "The blank only adds HfO₂ to HfO₂, which should shift nothing, yet its vacuum step lies 0.26 ± 0.05 V from that of the stack with no layer, for an unknown cause. So the zero of these shifts is unsure by about that much, and those from the blank were mostly more negative than the measured ones. This layer's mean shift is negative from the blank and positive from the stack with no layer, so the calculation doesn't show which way it moves a threshold.", "threshold_shift_of_all_cells_V": {"mean": -0.192, "standard_error": 0.068, "cells": 128, "mean_from_the_stack_with_no_layer": 0.073}, "r2SCAN": {"vacuum_step_hafnia_less_silica_eV": -0.76, "slab_gap_eV": 3.137, "highest_filled_state_shares": {"O": 0.86, "Si": 0.01, "Hf": 0.02, "Pa": 0.11, "Dy": 0.01}, "lowest_empty_state_shares": {"O": 0.11, "Si": 0.0, "Hf": 0.01, "Pa": 0.88, "Dy": 0.0}, "threshold_shift_V": -0.668, "largest_force_left_eV_per_angstrom": 0.111, "dopants": {"Dy": {"effective_coordination_number": 5.46, "oxygen_bond_angstrom": 2.262, "share_of_its_oxygens_on_Si": 0.3, "share_of_its_oxygens_on_Hf": 0.55}, "Pa": {"effective_coordination_number": 4.69, "oxygen_bond_angstrom": 2.155, "share_of_its_oxygens_on_Si": 0.29, "share_of_its_oxygens_on_Hf": 0.62}}, "Si_O_Si_bridges": 42, "oxygens_on_one_Si": 11, "O_O_bonds": 0}, "structure_from_the_learned_potentials": {"cell_angstrom": [10.5, 10.5, 30.0], "elements": "O Si Si Si O O O Si O O O Si Si O Si O Si Si Si O Si O O Si O O O Si Si O O O O O Si O O Si O O Si O O O O Si O O Si O O O O Si O Si O O O Si Si O O Si O O O O O O O O O O O O O O O Hf O O O Hf O O O Hf O O Hf O Hf O O O O Hf O O O Hf O O Hf O O Hf Hf Hf O O O Hf O Hf O O O O O Hf Hf Hf Hf O O O Hf Hf O O Hf O O O Hf Hf Hf O Hf O O O Pa Dy Pa O O O Pa O O O O O Dy O O O Pa Dy O O O O Dy O", "tags": "001111000001101110010001101001100011101001111100110101001111100011011110122121111112121212212111211222211221211221212212121221111222122211212221111111111111111111111111", "positions_angstrom": [[3.377, 3.662, 6.108], [4.443, 4.417, 7.092], [7.251, 6.667, 9.266], [1.444, 0.809, 14.022], [4.333, 3.108, 15.073], [10.273, 7.664, 14.403], [4.053, 10.207, 8.556], [3.452, 9.07, 7.554], [10.32, 10.194, 5.921], [0.429, 7.787, 7.204], [9.6, 4.135, 7.419], [4.84, 8.582, 12.382], [4.38, 0.075, 10.094], [0.727, 4.237, 5.464], [2.654, 6.27, 12.16], [2.967, 0.482, 10.757], [0.152, 7.572, 16.045], [1.226, 7.245, 8.553], [0.24, 4.218, 8.538], [8.74, 6.352, 12.736], [5.361, 7.169, 7.036], [0.87, 9.965, 8.376], [9.397, 2.346, 5.43], [9.586, 8.589, 10.288], [0.595, 1.498, 10.156], [4.699, 8.564, 6.649], [7.446, 2.95, 10.226], [9.644, 3.925, 5.832], [10.428, 0.563, 9.051], [8.741, 0.169, 16.98], [9.333, 10.151, 9.832], [4.219, 6.012, 6.969], [7.773, 5.666, 8.063], [6.551, 6.678, 6.044], [1.945, 1.677, 11.062], [1.016, 6.589, 12.276], [9.974, 3.977, 9.928], [0.819, 9.331, 6.876], [0.92, 6.208, 16.272], [2.749, 7.837, 8.391], [1.814, 3.294, 6.31], [8.359, 7.79, 9.608], [1.546, 1.587, 12.595], [1.652, 9.694, 13.963], [5.039, 3.742, 11.037], [10.144, 7.275, 12.844], [6.019, 4.172, 6.699], [0.948, 5.666, 8.649], [6.039, 2.471, 11.028], [5.403, 1.331, 10.075], [9.992, 1.498, 7.798], [9.691, 8.548, 11.904], [1.41, 1.772, 5.9], [3.697, 4.159, 10.207], [2.364, 9.515, 6.425], [7.235, 5.285, 6.554], [9.101, 4.633, 17.33], [2.542, 3.089, 10.595], [0.479, 7.901, 9.829], [8.898, 3.212, 10.777], [7.098, 6.313, 12.352], [4.112, 3.984, 8.616], [5.928, 7.349, 8.564], [10.37, 1.303, 6.216], [7.04, 5.916, 10.72], [9.344, 2.72, 12.145], [1.483, 3.366, 7.908], [6.416, 1.943, 12.496], [5.022, 9.403, 10.982], [6.539, 5.233, 13.432], [3.091, 5.599, 10.677], [8.346, 4.826, 5.438], [1.487, 3.513, 16.722], [3.375, 5.311, 22.752], [10.374, 0.06, 22.749], [7.038, 4.116, 19.066], [6.874, 7.838, 22.562], [5.156, 6.595, 20.982], [3.486, 7.685, 12.251], [5.268, 10.352, 18.45], [2.796, 1.15, 14.882], [1.607, 1.338, 20.878], [3.375, 9.473, 17.78], [10.375, 3.837, 24.138], [8.536, 1.529, 20.817], [8.623, 2.543, 24.509], [4.854, 8.996, 19.983], [1.624, 1.174, 23.032], [9.087, 3.77, 14.88], [5.124, 7.796, 24.517], [3.375, 3.836, 24.134], [4.66, 9.608, 13.65], [5.126, 1.173, 23.032], [9.224, 4.242, 20.441], [1.669, 6.613, 20.981], [5.079, 1.416, 20.935], [3.373, 2.584, 22.548], [8.561, 0.386, 18.939], [4.845, 3.868, 20.109], [1.628, 4.983, 24.568], [3.374, 0.058, 22.746], [8.624, 6.429, 23.049], [1.624, 2.543, 24.502], [6.196, 7.666, 12.478], [3.448, 7.564, 20.378], [8.625, 10.24, 24.566], [10.375, 5.313, 22.756], [6.682, 7.884, 20.406], [10.373, 9.093, 24.144], [0.06, 7.772, 20.413], [6.945, 2.353, 15.245], [5.124, 2.542, 24.504], [10.367, 2.588, 22.55], [7.72, 9.125, 15.993], [5.125, 4.982, 24.567], [8.607, 5.505, 19.068], [10.365, 7.84, 22.563], [8.622, 7.797, 24.524], [7.243, 9.506, 19.478], [6.873, 2.586, 22.549], [7.334, 10.378, 14.47], [8.624, 1.176, 23.034], [6.654, 2.634, 20.369], [5.127, 6.425, 23.045], [6.876, 3.835, 24.137], [8.611, 7.005, 20.815], [1.692, 3.754, 19.838], [3.637, 6.431, 18.757], [3.172, 2.408, 16.681], [3.374, 9.091, 24.141], [6.876, 5.311, 22.754], [1.626, 10.238, 24.562], [0.004, 2.778, 20.455], [5.123, 10.238, 24.563], [1.622, 7.797, 24.516], [8.626, 4.984, 24.57], [5.322, 5.143, 18.479], [3.328, 2.586, 20.391], [6.875, 9.091, 24.143], [1.496, 1.002, 17.009], [1.625, 6.426, 23.046], [6.875, 0.058, 22.749], [3.372, 7.836, 22.56], [3.469, 1.47, 18.708], [8.086, 5.479, 15.493], [4.645, 5.258, 14.782], [3.096, 9.167, 15.514], [3.141, 5.289, 13.297], [0.038, 1.292, 14.681], [6.681, 1.39, 18.772], [1.545, 10.365, 18.608], [1.904, 8.954, 20.121], [10.041, 9.516, 19.435], [6.109, 9.227, 17.052], [3.852, 4.132, 17.525], [1.096, 8.803, 16.591], [8.536, 1.75, 13.872], [9.157, 7.692, 16.682], [3.758, 7.346, 15.441], [10.154, 1.793, 18.741], [5.437, 1.274, 14.559], [10.135, 2.569, 16.585], [10.466, 6.457, 18.968], [4.718, 0.823, 16.528], [6.85, 6.654, 18.837], [7.217, 7.278, 15.129], [1.79, 5.286, 18.017], [6.186, 5.167, 16.543]]}, "structure_after_r2SCAN": {"cell_angstrom": [10.5, 10.5, 30.0], "elements": "O Si Si Si O O O Si O O O Si Si O Si O Si Si Si O Si O O Si O O O Si Si O O O O O Si O O Si O O Si O O O O Si O O Si O O O O Si O Si O O O Si Si O O Si O O O O O O O O O O O O O O O Hf O O O Hf O O O Hf O O Hf O Hf O O O O Hf O O O Hf O O Hf O O Hf Hf Hf O O O Hf O Hf O O O O O Hf Hf Hf Hf O O O Hf Hf O O Hf O O O Hf Hf Hf O Hf O O O Pa Dy Pa O O O Pa O O O O O Dy O O O Pa Dy O O O O Dy O", "tags": "001111000001101110010001101001100011101001111100110101001111100011011110122121111112121212212111211222211221211221212212121221111222122211212221111111111111111111111111", "positions_angstrom": [[3.377, 3.662, 6.108], [4.443, 4.417, 7.092], [7.249, 6.66, 9.254], [1.431, 0.611, 13.926], [4.28, 2.888, 14.816], [10.207, 7.598, 14.337], [4.053, 10.207, 8.556], [3.452, 9.07, 7.554], [10.32, 10.194, 5.921], [0.429, 7.787, 7.204], [9.6, 4.135, 7.419], [4.84, 8.485, 12.31], [4.43, 0.065, 10.077], [0.727, 4.237, 5.464], [2.647, 6.208, 12.112], [3.068, 0.525, 10.8], [0.138, 7.477, 15.966], [1.226, 7.245, 8.553], [0.24, 4.218, 8.538], [8.75, 6.24, 12.643], [5.361, 7.169, 7.036], [0.87, 9.965, 8.376], [9.397, 2.346, 5.43], [9.571, 8.584, 10.274], [0.658, 1.476, 10.12], [4.699, 8.564, 6.649], [7.447, 2.994, 10.151], [9.644, 3.925, 5.832], [10.428, 0.563, 9.051], [8.726, -0.006, 16.795], [9.336, 10.155, 9.841], [4.219, 6.012, 6.969], [7.773, 5.666, 8.063], [6.551, 6.678, 6.044], [1.971, 1.667, 11.056], [1.009, 6.523, 12.231], [9.982, 3.998, 9.928], [0.819, 9.331, 6.876], [0.896, 6.096, 16.104], [2.749, 7.837, 8.391], [1.814, 3.294, 6.31], [8.344, 7.796, 9.589], [1.531, 1.504, 12.571], [1.653, 9.504, 13.818], [5.038, 3.678, 11.018], [10.129, 7.203, 12.781], [6.019, 4.172, 6.699], [0.948, 5.666, 8.649], [6.077, 2.441, 10.946], [5.48, 1.29, 9.983], [9.992, 1.498, 7.798], [9.661, 8.5, 11.888], [1.41, 1.772, 5.9], [3.7, 4.136, 10.202], [2.364, 9.515, 6.425], [7.235, 5.285, 6.554], [9.123, 4.469, 17.145], [2.527, 3.101, 10.615], [0.468, 7.905, 9.819], [8.886, 3.233, 10.743], [7.09, 6.223, 12.307], [4.112, 3.984, 8.616], [5.928, 7.349, 8.564], [10.37, 1.303, 6.216], [7.042, 5.86, 10.671], [9.353, 2.642, 12.06], [1.483, 3.366, 7.908], [6.491, 1.854, 12.379], [5.046, 9.367, 10.951], [6.539, 5.105, 13.343], [3.107, 5.588, 10.622], [8.346, 4.826, 5.438], [1.533, 3.395, 16.508], [3.396, 5.127, 22.543], [10.395, -0.124, 22.54], [7.071, 3.984, 18.94], [6.895, 7.654, 22.353], [5.18, 6.404, 20.77], [3.471, 7.627, 12.186], [5.291, 10.182, 18.256], [2.785, 0.9, 14.802], [1.627, 1.135, 20.642], [3.385, 9.349, 17.588], [10.396, 3.653, 23.929], [8.548, 1.367, 20.613], [8.644, 2.359, 24.3], [4.863, 8.802, 19.766], [1.646, 0.99, 22.822], [9.143, 3.602, 14.707], [5.145, 7.612, 24.308], [3.396, 3.652, 23.925], [4.661, 9.458, 13.614], [5.147, 0.989, 22.823], [9.308, 4.108, 20.23], [1.695, 6.424, 20.776], [5.091, 1.237, 20.727], [3.394, 2.4, 22.339], [8.573, 0.208, 18.747], [4.836, 3.677, 19.836], [1.65, 4.799, 24.359], [3.396, -0.126, 22.537], [8.646, 6.245, 22.84], [1.645, 2.359, 24.293], [6.187, 7.573, 12.399], [3.464, 7.376, 20.181], [8.646, 10.056, 24.356], [10.396, 5.129, 22.547], [6.694, 7.711, 20.205], [10.395, 8.909, 23.935], [0.093, 7.606, 20.208], [6.95, 2.256, 15.078], [5.146, 2.358, 24.295], [10.388, 2.404, 22.342], [7.723, 8.95, 15.819], [5.146, 4.798, 24.358], [8.64, 5.36, 18.879], [10.387, 7.656, 22.354], [8.643, 7.613, 24.315], [7.236, 9.352, 19.288], [6.894, 2.402, 22.34], [7.317, 10.261, 14.316], [8.645, 0.992, 22.825], [6.665, 2.448, 20.161], [5.148, 6.241, 22.836], [6.897, 3.651, 23.928], [8.631, 6.833, 20.601], [1.72, 3.555, 19.599], [3.662, 6.238, 18.567], [3.19, 2.239, 16.508], [3.396, 8.907, 23.932], [6.898, 5.127, 22.545], [1.647, 10.054, 24.354], [0.016, 2.611, 20.257], [5.145, 10.054, 24.354], [1.643, 7.613, 24.307], [8.648, 4.8, 24.36], [5.366, 4.995, 18.278], [3.349, 2.414, 20.201], [6.896, 8.907, 23.934], [1.488, 0.91, 16.899], [1.646, 6.242, 22.837], [6.897, -0.126, 22.54], [3.394, 7.652, 22.351], [3.513, 1.316, 18.506], [8.148, 5.309, 15.306], [4.614, 5.06, 14.756], [3.128, 8.987, 15.389], [3.151, 5.201, 13.212], [0.029, 1.078, 14.59], [6.698, 1.236, 18.56], [1.57, 10.251, 18.484], [1.916, 8.754, 19.897], [10.061, 9.358, 19.241], [6.098, 9.047, 16.853], [3.926, 4.051, 17.164], [1.116, 8.692, 16.478], [8.565, 1.611, 13.756], [9.153, 7.564, 16.622], [3.783, 7.154, 15.34], [10.156, 1.619, 18.556], [5.478, 1.149, 14.387], [10.177, 2.435, 16.432], [10.513, 6.295, 18.768], [4.766, 0.688, 16.335], [6.868, 6.503, 18.632], [7.317, 7.136, 14.918], [1.821, 5.144, 17.814], [6.291, 5.03, 16.37]]}, "notes_on_the_results": {"known_limit": "Where our DFT code holds a lanthanide's 4f shell in the core, it uses pslibrary's PAW files with an added f projector. That projector was set by agreement with VASP, so a repeat in VASP isn't wholly independent. "}, "run_times": ["melt and quench of 2 cells with the learned potential PET-MAD, 64 runs (168 atoms): 2,068 to 5,717 s each on 4 vCPUs (AMD EPYC, Intel Xeon).", "r²SCAN relaxation in our DFT code, 128 runs (168 atoms): 324 to 1,745 s each on 16 vCPUs (AMD EPYC, Intel Xeon).", "HSE06 single point in our DFT code, 4 runs (168 atoms): 558 to 1,203 s each on 16 vCPUs (AMD EPYC, Intel Xeon)."]}